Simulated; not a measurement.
{"formula": "Ca2MnVO7", "space_group": "Cm", "property": "band gap and magnetic moments under pressure", "method": {"name": "r²SCAN+U (U = 1.7 eV on Mn and 1 eV on V), from cells of slightly less and more volume with the shape and atoms relaxed, at 0 K", "program": "dft", "known_error": "In our tests of r²SCAN on nine mostly stiff crystals without moments, the gap's dE/d ln V was on average 1.0 eV from the measured one and its dE/dP 7 meV per GPa, though a soft crystal's error per GPa can be many times that, and those tests say nothing of a magnet's slopes."}, "notes": ["The remaining notes are on the crystal's structure and ground state.", "In our tests on oxides, the gap in r²SCAN with a U missed measured ones by 0.5 eV on average, and was about as often too wide as too narrow.", "r²SCAN+U can choose the wrong magnetic order, or give one to a crystal that really has none."], "values": {"gap_slope_with_pressure_meV_per_GPa": 17.0, "gap_slope_with_log_volume_eV": -1.31, "least_direct_gap_slope_with_log_volume_eV": -1.4, "log_moment_slope_with_log_volume": 0.08, "hydrostatic_bulk_modulus_GPa": 77.3}, "structure": {"cell": {"a": 7.17, "b": 9.272, "c": 4.909, "beta": 101.78}, "sites": [["Ca", "4b", 0, 0.1949, 0], ["Mn", "2a", 0.2696, 0, 0.5907], ["V", "2a", 0.7195, 0, 0.4127], ["O", "2a", 0.1206, 0, 0.2827], ["O", "2a", 0.4958, 0, 0.5069], ["O", "2a", 0.8861, 0, 0.712], ["O", "4b", 0.2386, 0.3502, 0.2216], ["O", "4b", 0.2611, 0.1503, 0.7746]], "relaxed_in": "r²SCAN+U (U = 1.7 eV on Mn and 1 eV on V)", "starting_structure": "a calculated one from the Open Quantum Materials Database"}, "ground_state": {"method": "r²SCAN+U", "program": "dft", "energy_above_hull_meV_per_atom": 98, "band_gap_eV": 2.0, "magnetic_order": "antiferromagnetic"}, "notes_on_the_results": {"notes": ["With 2% less and more volume (steps of 0.02 in ln V), and the shape and atoms relaxed, in the same magnetic order, the pressure changes by +1.58 and −1.51 GPa, which is a bulk modulus of 77.3 GPa. Each 1% of volume changes a by 0.22%, b by 0.53% and c by 0.30%, and the angles too.", "The r²SCAN+U gap changes by +28 meV when squeezed and by −24 meV when stretched, so dE/d ln V is −1.31 eV and dE/dP is 17.0 meV per GPa.", "The least direct gap changes by +30 meV when squeezed and by −26 meV when stretched, so its dE/d ln V is −1.40 eV and its dE/dP is 18.1 meV per GPa.", "The integral of the spin density's size, which is 0.21 μB per atom, changes by −0.14% when squeezed and by +0.17% when stretched, so d ln m/d ln V is 0.08."]}, "run_times": {"this_property": ["r²SCAN+U relaxation in a fixed cell, 9 runs (22 atoms, 120 k-points, spin-polarised): from 51 s (2 steps) to 2.0 min (6 steps) on 16 vCPUs (Intel Xeon), summing to 14 min.", "r²SCAN+U single point with band energies, 3 runs (22 atoms, 120 k-points, bands at 49 k-points, spin-polarised): 69 s to 1.8 min each on 16 vCPUs (Intel Xeon), summing to 4.4 min.", "Together these used 4.8 vCPU-hours."]}}